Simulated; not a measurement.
{"material": "amorphous As₂₇Ge₅Se₆₈", "family": "selector and phase-change alloys", "design": {"base": "Se", "second": "Ge", "second_percent": 5, "third": "As", "third_percent": 27, "fourth": null, "fourth_percent": 0}, "nominal_atomic_percent": {"As": 27.0, "Ge": 5.0, "Se": 68.0}, "method": "A learned potential (a NEP) cooled 6 melts of about 100 atoms (starting temperature 1200 K) at 0.7 K/ps, under 0.3 GPa, and another, PET-MAD, annealed them. r²SCAN+rVV10 then relaxed each glass's atoms and volume at 0 K. The melts were cooled under a load, which was chosen to bring six trial glasses near their measured densities. So fast a quench leaves more disorder than a real glass has, and the composition may really crystallise or unmix. VASP then calculated the cells in r²SCAN+rVV10 at one k-point, without spin. A learned potential proposes how the ions follow a strain or a field, and directions in which it slides are pinned. That can leave one cell's modulus a fifth too high. The moduli are Voigt's averages, an upper bound. Neighbours are counted within 0.4 Å of the sum of their covalent radii but not across four-membered rings, and their means are over the atoms. The mean bond length averages each kind of bond's median. The formation energy is from the elements' crystals and molecules, with no correction. The electrons' responses are plain r²SCAN's. The spectrum is of independent electrons on a finer mesh, with the empty bands raised by HSE06's shift. Tauc's line is fitted where α is 100,000 to 400,000 per cm. The index is at 1550 nm, from that spectrum alone. The index leaves out the defects' absorption, below the Tauc gap or under 0.25 eV in r²SCAN. A nearly gapless cell's index can be a fifth from the others'.", "check_against_measurements": {"summary": "Against measurements on chalcogenide films and glasses, this method's mean error, and its root-mean-square error in a change, were: density 3% low and 4% (32 cases, and 1 with no value); Young's modulus 14% low and 20% (32 cases); index 7% high and 11% (18 cases); dielectric constant κ 4% high and 24% (8 cases, and 2 with no value); Tauc gap 22% low and 29% (27 cases). Over amorphous materials of all sorts, they were 1% high and 2% for 50 bond lengths, and 1% high and 13% for 53 coordination numbers. Between like materials the Tauc gap did no better than predicting no change. There were too few cases to judge dielectric constant κ. No formation energy or thermal conductivity was compared.", "properties": {"density": {"bar": "met", "least_change_taken_as_resolved": "10%"}, "Young's modulus": {"bar": "missed, with an error in a change of 20%, against a bar of 13% and 44% for predicting no change", "least_change_taken_as_resolved": "22%"}, "refractive index": {"bar": "missed, with an error in a change of 11%, against a bar of 3.5% and 22% for predicting no change", "least_change_taken_as_resolved": "13%"}, "mean bond length": {"bar": "missed, with an error in a change of 2.7% among films, against a bar of 2% and 22% for predicting no change", "least_change_taken_as_resolved": "4%"}, "mean coordination number": {"bar": "missed, with an error in a change of 13% (15% among films), against a bar of 10% and 69% for predicting no change", "least_change_taken_as_resolved": "17%"}}, "failed": {"Tauc gap, between like materials": "an error in a change of 29%, against a bar of 9% and 24% for predicting no change"}}, "remarks": ["Tauc's line is fitted to the cells' mean r²SCAN spectrum of independent electrons, raised by that much, where α is 100,000 to 400,000 cm⁻¹."], "density_g_per_cm3": {"mean": 4.314, "standard_error": 0.039, "cells": 6}, "youngs_modulus_gpa": {"mean": 14.073, "standard_error": 0.778, "cells": 6}, "refractive_index": {"mean": 2.729, "standard_error": 0.044, "cells": 4}, "static_dielectric_constant": {"mean": 9.178, "standard_error": 0.454, "cells": 2}, "tauc_gap_ev": {"mean": 1.63, "standard_error": 0.079, "cells": 4}, "mean_coordination": {"mean": 2.373, "standard_error": 0.006, "cells": 6}, "mean_bond_length_angstrom": {"mean": 2.408, "standard_error": 0.001, "cells": 6}, "formation_energy_ev_per_atom": {"mean": -0.042, "standard_error": 0.004, "cells": 6}, "neighbours": {"As": {"As": {"number": 0.049, "median_distance_angstrom": 2.5}, "Se": {"number": 2.944, "median_distance_angstrom": 2.426}}, "Ge": {"As": {"number": 0.067, "median_distance_angstrom": 2.488}, "Se": {"number": 3.933, "median_distance_angstrom": 2.38}}, "Se": {"As": {"number": 1.169, "median_distance_angstrom": 2.426}, "Ge": {"number": 0.289, "median_distance_angstrom": 2.38}, "Se": {"number": 0.544, "median_distance_angstrom": 2.356}}}, "spectrum": {"note": "Near and below the gap it includes the defect states that so fast a quench leaves.", "photon_energy_ev": [0.6, 1.1, 1.6, 2.1, 2.6, 3.1, 3.6, 4.1, 4.6], "epsilon_2": [4.26, 0.739, 0.438, 1.467, 4.714, 7.117, 8.434, 8.863, 8.658]}, "notes_on_the_results": {"remarks": ["Cell 2 gave no response to a field. Its gap in r²SCAN is under 0.25 eV, which is too narrow for a finite field.", "Cell 4 gave no response to a field. Its gap in r²SCAN is under 0.25 eV, which is too narrow for a finite field.", "HSE06's highest filled and lowest empty levels at Γ, which may be a defect's, lie 1.96, 0.24, 1.76, 0.19 eV apart in the cells. It puts the six levels on each side of the gap 0.52 eV further apart, on average, than r²SCAN does.", "The cells' own indices are 2.642, 2.844, 2.691, 2.736, and those cells' mean density is 4.317 g/cm³."]}, "run_times": ["melt and quench on a learned NEP in LAMMPS, and an anneal on PET-MAD-S 1.6, 6 runs (97 to 103 atoms): 691 to 1,163 s each on 4 vCPUs (AMD EPYC, Intel Xeon).", "r²SCAN+rVV10 relaxation in VASP, 6 runs (97 to 103 atoms): 729 to 2,267 s each on 16 vCPUs (AMD EPYC, Intel Xeon).", "r²SCAN response to a field in VASP, 2 runs (97 atoms): 2,152 to 2,658 s each on 16 vCPUs (AMD EPYC).", "r²SCAN+rVV10 force constants in VASP, 2 runs (97 atoms): 499 to 750 s each on 16 vCPUs (AMD EPYC, Intel Xeon).", "r²SCAN+rVV10 elastic constants in VASP, 6 runs (97 to 103 atoms): 673 to 1,186 s each on 16 vCPUs (AMD EPYC, Intel Xeon).", "HSE06 levels in VASP, 4 runs (97 to 103 atoms): 145 to 1,583 s each on 16 vCPUs (AMD EPYC, Intel Xeon).", "r²SCAN optical spectrum in VASP, 4 runs (97 to 103 atoms): 398 to 775 s each on 16 vCPUs (AMD EPYC, Intel Xeon).", "r²SCAN response to a field in VASP, with no result, 2 runs: 87 to 113 s each on 16 vCPUs (AMD EPYC, Intel Xeon)."]}